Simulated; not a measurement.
{"property": "hyperfine couplings of a paramagnetic defect, as ESR and ENDOR would see them", "host": "α-Al₂O₃", "formula": "Al2O3", "defect": "C on a site of O next to Y on a site of Al", "symbol": "C_O–Y_Al", "charge": 3, "spin_S": "1/2", "method": "Every coupling is calculated by DFT, and not measured, in the plane-wave PAW program VASP 6.6.1 (a patched build), with the tensors as in Szász, Hornos, Marsman and Gali (Phys. Rev. B 88, 075202). Each is under its method's name: the screened hybrid HSE06; DD-PBE0, an unscreened hybrid with a share of 1/ε∞ = 0.322 of exact exchange (with ε∞ from r²SCAN in our DFT code); the meta-GGA r²SCAN; or the GGA PBEsol. With less exact exchange a trapped carrier tends to spread further. The cell has 190 sites, on r²SCAN's lattice from our DFT code, with the Γ point alone, a cutoff of 400 eV and the PAW files Al_GW, C, O and Y_sv. The starting structure and the spin came from an earlier search over sites, shapes and spins, in r²SCAN and HSE06 in our DFT code. HSE06 relaxed it at that spin, aiming at forces under 0.05 eV/Å. Each method was then made self-consistent at that one structure and spin, from HSE06's orbitals. The contact term includes VASP's perturbative term for the core's polarisation at C and O, which VASP finds with a GGA's potential in every method. It leaves out the frozen core's polarisation at Al and Y. The calculation is scalar-relativistic, with no spin–orbit coupling, and so has no g shift and no orbital term. It has no vibrations either. Nuclear spins, moments and abundances are from EasySpin's table, after Stone (IAEA INDC(NDS)-0658 and 0650).", "lab_check": "For nuclei other than transition-metal guests' own, the method passed its check against 73 measured couplings of 45 centres: HSE06's median error in a coupling's size was 7%, with 65 within 30%. DD-PBE0's was 7%, r²SCAN's 10% and PBEsol's 19%. HSE06's median error in 16 measured quadrupole couplings' sizes was 8%, and 58 of 71 centres had the point group of their source's model. Signs weren't checked, and many of the measured values were read from abstracts or from others' tables. Another 8 measured centres have no finished calculation.", "known_error": "In tests in HSE06 on a few centres, the largest coupling of the atom with the most spin changed by up to 7% in a cell twice as large (5 centres, in SiC, AlN, Si₃N₄ and HfO₂), by up to 3% with a higher cutoff and finer grids (9 centres), and by under 1% when relaxed further (10). In the first two of those tests, weaker couplings changed by up to 11% and 6%. All of those were at the Γ point. For five more centres in smaller cells of InGaZnO₄, In₂O₃ and ZnO, three of them at a mean-value point, the higher cutoff and finer grids changed none by over 4%. In narrower gaps the spin reaches further, and the errors are larger: for Se⁺ in Si, in PBEsol, 512 sites on a mesh changed the nearest Si's coupling by about 20%, and a weaker one by over a factor of two. Each PAW file was tested on a few small radicals or free ions, against all-electron X2C in PySCF in the same functional, with the coupling's operator by our own code. Each isotope below has VASP's error in a for the worst test with s-like spin, and for the worst with pure p or d spin, whose a comes from polarisation alone, where there was such a test. Those errors are percentages of the all-electron HSE06 value, and a positive one lies on the side away from zero. With p or d spin, much of r²SCAN's and PBEsol's difference from HSE06 in a is this error in the core's treatment, so b and the atoms' spins compare the functionals more fairly. The field gradients weren't tested in that way. Quadrupole couplings of B, Zn, Ga, Ge and In may be somewhat off. Searching 61 defects again, with three times the random moves, found a lower state at 7 of their 183 stable charges (4%).", "definitions": "Couplings are for H = S·A·I, with the state's whole spin S, and include the sign of the isotope's magnetic moment. The isotropic part a is the contact term. The axial part b is half of the dipolar principal value of largest size, so an axial tensor has a + 2b along its axis and a − b across it. At g = 2, 28.0 MHz splits a line by 1 mT. Vzz is the electric field gradient's principal value of largest size, and η is |Vxx − Vyy|/|Vzz|. In the methods other than HSE06, b and Vzz are from the principal values whose axes lie nearest to HSE06's. An atom's spin is the net spin, in electrons, of all the space that is nearer to it than to any other atom, so a vacancy's is shared among its neighbours. The parts by angular momentum are those within its PAW sphere, which misses much of a diffuse orbital and can take in some of a neighbour's. Places are in Å from the defect's middle. They and the axes are in the Cartesian frame of the primitive cell below. A small v is a vacancy.", "notes": ["The quadrupole coupling of Al may be somewhat too small, through its PAW file."], "structure_in_HSE06": {"in_words": "One Y lies 0.62 Å from a 6-fold site of Al, with 9 O at 2.01 to 3.01 Å and 1 C at 2.31 Å. One C lies between the sites, with 2 O at 1.40 to 1.41 Å, 2 Al at 2.19 to 2.27 Å and 1 Y at 2.31 Å. A 4-fold site of O is empty, 1.68 Å from the Y and 1.34 Å from the C. Those two atoms are 2.31 Å apart.", "atoms_as_element_x_y_z_spin": ["Y 0.81 -0.96 0.20 0.04", "C -0.81 0.45 -0.63 0.62", "O -0.90 1.57 -1.47 0.08", "O -0.88 -0.68 -1.47 0.07", "O 2.79 -1.08 0.43 0.00", "O -0.38 -2.62 0.45 0.00", "Al -1.86 0.37 1.29 0.02", "Al 0.76 1.90 1.85 0.00", "Al 0.95 1.85 -0.96 0.03", "Al -1.78 0.39 -2.78 0.00", "O 1.46 -2.21 -1.73 0.00", "O 0.03 2.93 0.42 0.00", "O 1.52 0.33 2.34 0.00", "O 2.17 1.72 0.42 0.01", "O 1.52 0.34 -1.78 0.02", "O -2.63 1.82 0.45 0.03", "O -0.92 1.63 2.52 0.00", "O -2.48 -1.17 0.47 0.03", "O -0.88 -0.87 2.42 0.00"]}, "spin_on_all_atoms_by_element": {"HSE06": {"Al": 0.07, "C": 0.62, "O": 0.27, "Y": 0.04}, "DD-PBE0": {"Al": 0.07, "C": 0.63, "O": 0.26, "Y": 0.04}, "r²SCAN": {"Al": 0.07, "C": 0.62, "O": 0.28, "Y": 0.04}, "PBEsol": {"Al": 0.08, "C": 0.56, "O": 0.31, "Y": 0.04}}, "isotopes": {"¹³C": {"I": "1/2", "γ/2π_MHz/T": 10.708, "natural_abundance_percent": 1.07, "tests_on_radicals": {"with s-like spin": {"all_electron_a_in_HSE06_MHz": 288, "VASP's_error_percent": {"HSE06": 1, "r²SCAN": 9, "PBEsol": 5}}, "with pure p spin": {"all_electron_a_in_HSE06_MHz": 83.2, "VASP's_error_percent": {"HSE06": 5, "r²SCAN": 40, "PBEsol": 19}}, "VASP's_error_in_b_in_HSE06_percent": 3}}, "⁸⁹Y": {"I": "1/2", "γ/2π_MHz/T": -2.095, "natural_abundance_percent": 100.0, "tests_on_radicals": {"with pure d spin": "none", "with s-like spin": {"all_electron_a_in_HSE06_MHz": -782, "VASP's_error_percent": {"HSE06": 3, "r²SCAN": 4, "PBEsol": 3}}, "VASP's_error_in_b_in_HSE06_percent": 8}}, "¹⁷O": {"I": "5/2", "γ/2π_MHz/T": -5.774, "Q_barn": -0.0256, "natural_abundance_percent": 0.038, "tests_on_radicals": {"with s-like spin": {"all_electron_a_in_HSE06_MHz": -275, "VASP's_error_percent": {"HSE06": 3, "r²SCAN": 15, "PBEsol": 6}}, "with pure p spin": {"all_electron_a_in_HSE06_MHz": -58.8, "VASP's_error_percent": {"HSE06": 5, "r²SCAN": 69, "PBEsol": 19}}, "VASP's_error_in_b_in_HSE06_percent": 2}}, "²⁷Al": {"I": "5/2", "γ/2π_MHz/T": 11.103, "Q_barn": 0.1466, "natural_abundance_percent": 100.0, "tests_on_radicals": {"with s-like spin": {"all_electron_a_in_HSE06_MHz": 640, "VASP's_error_percent": {"HSE06": -1, "r²SCAN": -5, "PBEsol": 0}}, "with pure p spin": {"all_electron_a_in_HSE06_MHz": -118, "VASP's_error_percent": {"HSE06": 4, "r²SCAN": 11, "PBEsol": -4}}, "VASP's_error_in_b_in_HSE06_percent": 0}}}, "about_the_shells": "No symmetry was imposed on the runs. The approximate point group has those of the crystal's operations that keep the nearby atoms within 0.07 Å (0.2 Å in a flexible network, if its bonds match), and the main spins and their couplings within 15%, in HSE06 or on a mesh if one was run. Spins and tensors are averaged over it, since the supercell and its k-point often have less symmetry than the defect. Where they split like nuclei by more than that, the group found is too low. A shell is the nuclei of one element that lie about as far from the defect's middle and whose principal values match within about 5% of the largest, by symmetry or by chance. Its values are their mean, and its place, neighbours and axis are those of one of them. Only the defect's own atoms, those with the most spin and the most strongly coupled are given, and none that lies nearly as close to the defect's image in the next cell. The values are for one frozen structure, whose spin can be gathered on fewer atoms than ESR finds. A real centre that hops or tunnels between like distortions shows their average, and one on another of the host's sites may differ.", "approximate_point_group": "C1", "shells": [{"nucleus": "¹³C", "count": 1, "role": "the defect's own and the one with the most spin in HSE06", "place_Å": "-0.81 0.45 -0.63", "neighbours": "2 O at 1.40 to 1.41 Å, 2 Al at 2.19 to 2.27 Å and 1 Y at 2.31 Å", "spin_on_each_atom": {"HSE06": 0.616, "DD-PBE0": 0.628, "r²SCAN": 0.617, "PBEsol": 0.562}, "spin_in_its_sphere_in_HSE06": {"s": 0.028, "p": 0.359}, "isotropic_a_MHz": {"HSE06": 117, "DD-PBE0": 125, "r²SCAN": 172, "PBEsol": 88.8}, "core's_part_of_a_in_HSE06_MHz": -80.4, "axial_b_MHz": {"HSE06": 71.2, "DD-PBE0": 72.4, "r²SCAN": 74.4, "PBEsol": 63.9}, "principal_values_in_HSE06_MHz": [259, 47.1, 44.6], "axis_of_b_in_HSE06": "0.97 0.01 -0.23"}, {"nucleus": "⁸⁹Y", "count": 1, "role": "the defect's own", "place_Å": "0.81 -0.96 0.20", "from_the_nearest_atom_with_the_most_spin_Å": 2.31, "neighbours": "9 O at 2.01 to 3.01 Å and 1 C at 2.31 Å", "spin_on_each_atom": {"HSE06": 0.038, "DD-PBE0": 0.036, "r²SCAN": 0.037, "PBEsol": 0.042}, "spin_in_its_sphere_in_HSE06": {"s": 0.003, "p": 0.012, "d": 0.041, "f": 0.006}, "isotropic_a_MHz": {"HSE06": -13.3, "DD-PBE0": -13.5, "r²SCAN": -13.4, "PBEsol": -12.5}, "axial_b_MHz": {"HSE06": -2.65, "DD-PBE0": -2.7, "r²SCAN": -2.73, "PBEsol": -2.45}, "principal_values_in_HSE06_MHz": [-18.6, -11.1, -10.2], "axis_of_b_in_HSE06": "-0.21 0.94 -0.27"}, {"nucleus": "¹⁷O", "count": 1, "place_Å": "-0.90 1.57 -1.47", "from_the_nearest_atom_with_the_most_spin_Å": 1.4, "neighbours": "1 C at 1.40 Å and 3 Al at 1.94 to 2.11 Å", "spin_on_each_atom": {"HSE06": 0.085, "DD-PBE0": 0.084, "r²SCAN": 0.084, "PBEsol": 0.088}, "spin_in_its_sphere_in_HSE06": {"s": 0.002, "p": 0.059}, "isotropic_a_MHz": {"HSE06": -11.3, "DD-PBE0": -12.7, "r²SCAN": -19.5, "PBEsol": -4.5}, "core's_part_of_a_in_HSE06_MHz": 11.4, "axial_b_MHz": {"HSE06": -15.9, "DD-PBE0": -16.0, "r²SCAN": -15.3, "PBEsol": -15.6}, "principal_values_in_HSE06_MHz": [-43.2, 5.45, 3.81], "axis_of_b_in_HSE06": "0.99 -0.05 -0.11", "quadrupole_coupling_eQVzz/h_MHz": {"HSE06": -7.5, "DD-PBE0": -7.59, "r²SCAN": -7.55, "PBEsol": -7.05}, "η_in_HSE06": 0.4}, {"nucleus": "¹⁷O", "count": 1, "place_Å": "-0.88 -0.68 -1.47", "from_the_nearest_atom_with_the_most_spin_Å": 1.41, "neighbours": "1 C at 1.41 Å, 2 Al at 1.91 to 2.11 Å and 1 Y at 2.39 Å", "spin_on_each_atom": {"HSE06": 0.068, "DD-PBE0": 0.066, "r²SCAN": 0.067, "PBEsol": 0.074}, "spin_in_its_sphere_in_HSE06": {"s": 0.001, "p": 0.045}, "isotropic_a_MHz": {"HSE06": -7.83, "DD-PBE0": -8.7, "r²SCAN": -14.9, "PBEsol": -2.92}, "core's_part_of_a_in_HSE06_MHz": 8.63, "axial_b_MHz": {"HSE06": -12.8, "DD-PBE0": -12.7, "r²SCAN": -12.1, "PBEsol": -12.9}, "principal_values_in_HSE06_MHz": [-33.5, 5.69, 4.28], "axis_of_b_in_HSE06": "0.98 -0.01 -0.21", "quadrupole_coupling_eQVzz/h_MHz": {"HSE06": -7.94, "DD-PBE0": -8.05, "r²SCAN": -8.01, "PBEsol": -7.4}, "η_in_HSE06": 0.24}, {"nucleus": "¹⁷O", "count": 1, "place_Å": "-2.63 1.82 0.45", "from_the_nearest_atom_with_the_most_spin_Å": 2.52, "neighbours": "4 Al at 1.84 to 1.96 Å", "spin_on_each_atom": {"HSE06": 0.035, "DD-PBE0": 0.033, "r²SCAN": 0.036, "PBEsol": 0.04}, "spin_in_its_sphere_in_HSE06": {"s": 0.002, "p": 0.027}, "isotropic_a_MHz": {"HSE06": -15.0, "DD-PBE0": -15.7, "r²SCAN": -16.7, "PBEsol": -12.4}, "core's_part_of_a_in_HSE06_MHz": 4.58, "axial_b_MHz": {"HSE06": -6.12, "DD-PBE0": -5.98, "r²SCAN": -6.59, "PBEsol": -6.66}, "principal_values_in_HSE06_MHz": [-27.3, -9.01, -8.82], "axis_of_b_in_HSE06": "-0.60 0.77 0.23", "quadrupole_coupling_eQVzz/h_MHz": {"HSE06": 2.13, "DD-PBE0": 2.15, "r²SCAN": 2.03, "PBEsol": 1.93}, "η_in_HSE06": 0.9}, {"nucleus": "¹⁷O", "count": 1, "place_Å": "-2.48 -1.17 0.47", "from_the_nearest_atom_with_the_most_spin_Å": 2.57, "neighbours": "4 Al at 1.84 to 2.00 Å", "spin_on_each_atom": {"HSE06": 0.03, "DD-PBE0": 0.029, "r²SCAN": 0.032, "PBEsol": 0.036}, "spin_in_its_sphere_in_HSE06": {"s": 0.001, "p": 0.024}, "isotropic_a_MHz": {"HSE06": -9.39, "DD-PBE0": -9.92, "r²SCAN": -10.8, "PBEsol": -7.18}, "core's_part_of_a_in_HSE06_MHz": 4.13, "axial_b_MHz": {"HSE06": -5.5, "DD-PBE0": -5.36, "r²SCAN": -5.92, "PBEsol": -6.1}, "principal_values_in_HSE06_MHz": [-20.4, -3.96, -3.82], "axis_of_b_in_HSE06": "0.52 0.83 -0.19", "quadrupole_coupling_eQVzz/h_MHz": {"HSE06": 2.83, "DD-PBE0": 2.85, "r²SCAN": 2.73, "PBEsol": 2.62}, "η_in_HSE06": 0.08}, {"nucleus": "²⁷Al", "count": 1, "place_Å": "-1.86 0.37 1.29", "from_the_nearest_atom_with_the_most_spin_Å": 2.19, "neighbours": "5 O at 1.83 to 1.99 Å and 1 C at 2.19 Å", "spin_on_each_atom": {"HSE06": 0.022, "DD-PBE0": 0.021, "r²SCAN": 0.019, "PBEsol": 0.025}, "spin_in_its_sphere_in_HSE06": {"s": 0.001, "p": 0.007, "d": 0.007}, "isotropic_a_MHz": {"HSE06": 6.02, "DD-PBE0": 5.31, "r²SCAN": 3.19, "PBEsol": 13.1}, "axial_b_MHz": {"HSE06": 4.93, "DD-PBE0": 4.97, "r²SCAN": 4.48, "PBEsol": 4.78}, "principal_values_in_HSE06_MHz": [15.9, 1.23, 0.95], "axis_of_b_in_HSE06": "-0.54 -0.03 0.84", "quadrupole_coupling_eQVzz/h_MHz": {"HSE06": 5.48, "DD-PBE0": 5.51, "r²SCAN": 5.25, "PBEsol": 5.39}, "η_in_HSE06": 0.12}, {"nucleus": "¹⁷O", "count": 1, "place_Å": "1.52 0.34 -1.78", "from_the_nearest_atom_with_the_most_spin_Å": 2.6, "neighbours": "3 Al at 1.81 to 1.92 Å and 1 Y at 2.48 Å", "spin_on_each_atom": {"HSE06": 0.024, "DD-PBE0": 0.023, "r²SCAN": 0.024, "PBEsol": 0.026}, "spin_in_its_sphere_in_HSE06": {"s": 0.001, "p": 0.016}, "isotropic_a_MHz": {"HSE06": -7.73, "DD-PBE0": -8.08, "r²SCAN": -9.78, "PBEsol": -5.98}, "core's_part_of_a_in_HSE06_MHz": 2.6, "axial_b_MHz": {"HSE06": -3.76, "DD-PBE0": -3.73, "r²SCAN": -3.99, "PBEsol": -3.87}, "principal_values_in_HSE06_MHz": [-15.3, -4.13, -3.82], "axis_of_b_in_HSE06": "-0.51 0.11 0.85", "quadrupole_coupling_eQVzz/h_MHz": {"HSE06": 2.62, "DD-PBE0": 2.63, "r²SCAN": 2.48, "PBEsol": 2.41}, "η_in_HSE06": 0.89}], "agreement_between_methods": {"about": "Each is against HSE06. The overlap is 1 − Σ|s − s′|/Σ(|s| + |s′|) over all atoms, and is 1 where their spins are the same. The counts and the mean are over the shells above that have a principal value of 5 MHz or more in HSE06, and the mean is of the changes' sizes, in the principal value whose axis lies nearest to that of HSE06's largest.", "DD-PBE0": {"overlap_of_the_atoms'_spins": 0.99, "shells_with_the_same_sign_of_a": "8 of 8", "same_strongest_shell": true, "mean_change_in_the_largest_principal_value_percent": 2}, "r²SCAN": {"overlap_of_the_atoms'_spins": 0.99, "shells_with_the_same_sign_of_a": "8 of 8", "same_strongest_shell": true, "mean_change_in_the_largest_principal_value_percent": 15}, "PBEsol": {"overlap_of_the_atoms'_spins": 0.95, "shells_with_the_same_sign_of_a": "8 of 8", "same_strongest_shell": true, "mean_change_in_the_largest_principal_value_percent": 15}}, "host_crystal": {"space_group": "R-3c", "primitive_cell_Å": ["-4.7596 0.0000 0.0000", "2.3798 -4.1219 0.0000", "-2.3798 1.3740 4.3321"], "supercell_matrix": [[-2, -3, -1], [0, 2, -1], [3, 0, -1]], "nearest_image_Å": 12.7}, "run_times": ["a rough start in PBEsol or PBEsol+U, an HSE06 relaxation, and the couplings in HSE06 and then in the three other methods, in VASP (190 atoms): 5,178 s on 16 vCPUs (Intel Xeon)."]}